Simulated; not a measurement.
{"formula": "SrAl2H2", "space_group": "P-3m1", "property": "Raman spectrum", "method": {"name": "harmonic modes at Γ, from force constants by perturbation theory in r²SCAN", "program": "The DFT code, with our own scripts for the modes and their symmetries", "known_error": "In our tests on 8 metals, half of 23 measured Raman lines were met within 2.1%, but three were 13 to 15% off."}, "notes": ["Only a few kinds of bond are examined in naming a mode's motion, so it may also stretch others.", "The lines' areas aren't calculated.", "The k-points can move a metal's low modes far: in our tests a denser mesh raised one by half in one metal, and made a large imaginary one real in another."], "caution": "Some of these results are doubtful; see the notes after them.", "values": {"lines_allowed_by_symmetry": 4, "strongest_line_cm-1": null, "strongest_line_percent_of_area": null, "strongest_line_efficiency_1e-9_per_cm_per_sr": null, "total_efficiency_1e-9_per_cm_per_sr": null, "lines": [{"frequency_cm-1": 273, "symmetry": "A1g", "kinetic_energy_and_motion": "Al 98%; shifts AlH groups"}, {"frequency_cm-1": 367, "symmetry": "Eg", "kinetic_energy_and_motion": "Al 100%; shifts AlH groups"}, {"frequency_cm-1": 772, "symmetry": "Eg", "kinetic_energy_and_motion": "H 100%; turns AlH groups"}, {"frequency_cm-1": 1471, "symmetry": "A1g", "kinetic_energy_and_motion": "H 98%; stretches Al–H"}], "optical_modes_by_where_symmetry_allows_them": {"Raman": "2A1g + 2Eg", "infrared": "2A2u + 2Eu"}}, "structure": {"cell": {"a": 4.52, "c": 4.77}, "sites": [["Sr", "1a", 0, 0, 0], ["Al", "2d", "1/3", "2/3", 0.4592], ["H", "2d", "1/3", "2/3", 0.1031]], "relaxed_in": "r²SCAN", "starting_structure": "a measured one, of the deuterated compound, from the Crystallography Open Database"}, "ground_state": {"method": "r²SCAN", "program": "dft", "energy_above_hull_meV_per_atom": 29, "magnetic_order": "none"}, "notes_on_the_results": {"notes": ["In r²SCAN the crystal has no gap, so any laser would be in resonance.", "A separate calculation of its harmonic spectrum, by frozen waves, found no imaginary mode at its own wavevectors."]}, "run_times": {"this_property": ["r²SCAN DFPT Γ-point phonons with their ground state (5 atoms, 1,152 k-points): 44 s on 16 vCPUs (Intel Xeon)."]}}